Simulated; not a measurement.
{"formula": "Sr4AlIrO8", "space_group": "P2_1/c", "property": "Mössbauer parameters", "of": {"nucleus": "193Ir"}, "method": {"name": "r²SCAN", "program": "dft", "known_error": "In our tests its isomer shifts missed 7 measured ones by 0.12 mm/s on average, of a range of 2.5, but none was in an alloy."}, "notes": ["The parameters are for atoms at rest. They are calculated with harder PAW data than usual. Velocities are for the γ ray of 73 keV.", "The hyperfine field rests on the calculated magnetic order, leaves out its orbital and dipolar parts, which can be as large, and isn't given as a value. It has hardly been tested at this nucleus, and may be several times off.", "The isomer shift is against Ir metal, from the density at the nucleus by a straight line that is fitted to the measured shifts of 7 sites. So few sites make the known error itself unsure, and five of them are complex ions, which we calculated in salts of our own choice. We have compared this nucleus's splitting with measurement in only one oxide, where they agreed.", "Spin–orbit coupling is left out, which can move the gradients at and beside Ir. In our tests it moved some heavy elements' by next to nothing, and Bi's in Bi₂Se₃ by over half.", "The remaining notes are on the crystal's structure and ground state.", "Without a U, r²SCAN can turn an insulating oxide or halide with moments into a metal.", "The magnetic orders were compared without spin–orbit coupling, which is strong on Ir, and can change which is lowest.", "r²SCAN can give a metal moments that are too large, or that the real one lacks, and can choose the wrong order."], "caution": "Some of these results are doubtful; see the notes after them.", "structure": {"cell": {"a": 7.153, "b": 5.722, "c": 19.666, "beta": 97.64}, "sites": [["Sr", "4e", 0.0047, 0.2454, 0.3634], ["Sr", "4e", 0.2102, 0.224, 0.5482], ["Sr", "4e", 0.3795, 0.7251, 0.7873], ["Sr", "4e", 0.4741, 0.7504, 0.5989], ["Al", "4e", 0.2351, 0.7112, 0.4424], ["Ir", "4e", 0.1467, 0.2439, 0.7104], ["O", "4e", 0.0047, 0.0018, 0.7557], ["O", "4e", 0.0484, 0.7094, 0.8755], ["O", "4e", 0.1639, 0.7041, 0.0217], ["O", "4e", 0.254, 0.0938, 0.9426], ["O", "4e", 0.2853, 0.0257, 0.1652], ["O", "4e", 0.2922, -0.0007, 0.6766], ["O", "4e", 0.3308, 0.2323, 0.2912], ["O", "4e", 0.4408, 0.6647, 0.9197]], "relaxed_in": "r²SCAN", "starting_structure": "a guess, made by putting other elements into another crystal's structure, and relaxing or resizing it with learned potentials"}, "values": {"sites": {"Ir": {"isomer_shift_mm_per_s": -0.14, "quadrupole_splitting_mm_per_s": null, "contact_hyperfine_field_T": null}}}, "ground_state": {"method": "r²SCAN", "program": "dft", "energy_above_hull_meV_per_atom": 5, "magnetic_order": "ferromagnetic", "kind_of_order_is_decided_in_this_method": false}, "notes_on_the_results": {"notes": ["At Ir the quadrupole splitting comes out as 0.79 mm/s in size. That isn't given as a value, since a coarser mesh of k-points changes it by 0.26 mm/s.", "At Ir the calculation gives a contact hyperfine field of −67.9 T, counted as positive along the crystal's net spin moment.", "The remaining notes are on the crystal's structure and ground state.", "The magnetic order is undecided, since the lowest states are too close to rank with confidence.", "The ground state's Fermi level lies about 0.8 eV below a gap of about 1.7 eV, with 8 holes between them for every 56 atoms.", "Spin–orbit coupling takes the ground state's density of states at the Fermi level from 0.19 to 0.14 per eV per atom.", "By the formula's charges, its Ir has four 5d electrons, and in an octahedron spin–orbit coupling usually leaves such an ion with no moment (J = 0). So the real crystal may well have no moments on Ir, and no order of them. In our tests K₂OsBr₆ and Ba₂YIrO₆ kept their moments even with the coupling, though both are really non-magnetic (Warzanowski et al., doi:10.1103/PhysRevB.108.125120, 2023; and Hammerath et al., arXiv:1707.06027, 2017)."]}, "run_times": {"this_property": ["r²SCAN single point with electric field gradients (56 atoms, 140 k-points, spin-polarised, 800 eV cutoff): 8.0 min on 32 vCPUs (AMD EPYC).", "r²SCAN single point with electric field gradients (56 atoms, 72 k-points, spin-polarised, 800 eV cutoff): 14 min on 16 vCPUs (AMD EPYC).", "Together these used 7.9 vCPU-hours."]}}